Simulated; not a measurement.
{"formula": "CaMgSiO4", "space_group": "Pnma", "property": "relaxed structure and ground state", "method": {"name": "r²SCAN", "program": "VASP 6.6.1", "in_general": "The crystal is relaxed with density functional theory in VASP, a plane-wave PAW code, using r²SCAN, a meta-GGA functional, with spin. DFT starts from a learned potential's guess (PET-MAD or PET-OMat) where that lies near the starting structure, and from the starting structure too where the guess goes far. A few collinear magnetic orders are tried wherever a moment survives, and the relaxation keeps the starting symmetry unless such an order lowers it. All this is at 0 K, for perfectly ordered crystals, without zero-point energy, spin–orbit coupling, a Hubbard U or long-range dispersion forces. VASP gives the energies, forces and stresses, and our own optimiser moves the atoms and the cell, with the stress corrected for the finite cutoff."}, "values": {"volume_Å3_per_atom": 12.1, "density_g_per_cm3": 3.07, "formation_energy_eV_per_atom": -3.226, "cohesive_energy_eV_per_atom": 6.04, "band_gap_eV": 5.48, "least_direct_gap_eV": 5.48, "magnetic_order": "none"}, "structure": {"cell": {"a": 11.085, "b": 6.356, "c": 4.809}, "sites": [["Ca", "4c", 0.2236, 0.25, 0.4778], ["Mg", "4a", 0, 0, 0], ["Si", "4c", 0.4195, 0.25, 0.9108], ["O", "4c", 0.052, 0.25, 0.7483], ["O", "4c", 0.4234, 0.25, 0.2471], ["O", "8d", 0.1467, 0.5445, 0.272]], "relaxed_in": "r²SCAN", "starting_structure": "a measured one from the Crystallography Open Database", "before_relaxation": {"space_group": "Pnma", "cell": {"a": 11.11, "b": 6.389, "c": 4.828}, "sites": [["Ca", "4c", 0.2232, 0.25, 0.4775], ["Mg", "4a", 0, 0, 0], ["Si", "4c", 0.4184, 0.25, 0.911], ["O", "4c", 0.051, 0.25, 0.746], ["O", "4c", 0.4223, 0.25, 0.2457], ["O", "8d", 0.1475, 0.5457, 0.2733]]}}, "measured": ["Measured at an unlisted temperature: a = 11.110 Å, b = 6.389 Å and c = 4.828 Å (Pilati et al., Acta Crystallographica B, 1995; COD 2101344). The relaxed volume is 1.1% smaller. In the measured cell, the relaxed fractional coordinates put every atom within 0.02 Å of its measured place."], "notes_on_the_results": {"notes": ["Relaxed CaMgSiO₄: space group Pnma, 28 atoms in the primitive cell, 12.10 Å³ per atom, 3.07 g/cm³", "Neighbours: Ca has 6 O at 2.28 to 2.48 Å [CaO₆ octahedron, angles 66 to 110°]. Mg has 6 O (2 at 2.08, 2 at 2.11 and 2 at 2.17 Å) [MgO₆ octahedron, angles 76 to 104°]. Si has 4 O (1 at 1.62, 2 at 1.64 and 1 at 1.66 Å) [SiO₄ tetrahedron, angles 102 to 116°]. O1 has 1 Si at 1.66 Å, 2 Mg at 2.08 Å and 1 Ca at 2.30 Å. O2 has 1 Si at 1.62 Å, 2 Mg at 2.17 Å and 1 Ca at 2.48 Å. O3 has 1 Si at 1.64 Å, 1 Mg at 2.11 Å and 2 Ca at 2.28 and 2.40 Å. The shortest Mg–Si distance is 2.69 Å, Ca–Si 3.01 Å, Mg–Mg 3.18 Å, Ca–Mg 3.45 Å and Si–Si 3.74 Å.", "Formation energy: −3.226 eV per atom, from fcc Ca (space group Fm-3m), hcp Mg (space group P6_3/mmc), Si (space group Fd-3m) and O₂ molecules.", "Magnetism: no moments survive from a start with parallel spins.", "Band gap (r²SCAN): 5.48 eV, direct, at Γ."]}, "run_times": {"this_calculation": ["VASP, r²SCAN single point (28 atoms, 18 k-points, spin-polarised, light settings): 5.4 min on 4 vCPUs (Intel Xeon).", "VASP, r²SCAN single point (28 atoms, 60 k-points): 3.3 min on 16 vCPUs (AMD EPYC).", "The learned potential PET-OMat, finite-difference Hessian to precondition DFT's relaxation (28 atoms): 14 s on 4 vCPUs (AMD EPYC).", "VASP, r²SCAN relaxation (28 atoms, 18 k-points, 2 steps): 4.2 min on 16 vCPUs (AMD EPYC).", "VASP, r²SCAN single point with band energies (28 atoms, 24 k-points, bands at 78 k-points): 7.0 min on 16 vCPUs (AMD EPYC).", "Together these used 4.3 vCPU-hours."]}}